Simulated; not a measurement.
{"formula": "Rb3HSe2O8", "space_group": "C2/c", "property": "refractive index and optical absorption", "method": {"name": "r²SCAN by independent particles, moved to HSE06's gap, without excitons, local fields, phonons or spin–orbit coupling", "program": "dft", "known_error": "In our tests on 54 crystals with direct gaps over 1.2 eV, it missed the refractive index measured below the gap by 3% on average, while Abbe numbers were about a quarter too high, and absorption near the edge was often only half the measured."}, "notes": ["The remaining notes are on the crystal's structure and ground state.", "The gap in r²SCAN is typically 20 to 30% too narrow, by our tests."], "structure": {"cell": {"a": 15.453, "b": 6.104, "c": 10.458, "beta": 102.92}, "sites": [["Rb", "4e", 0, 0.2437, 0.25], ["Rb", "8f", 0.1931, 0.269, 0.6521], ["H", "4a", 0, 0, 0], ["Se", "8f", 0.1168, 0.2232, 0.9637], ["O", "8f", 0.0059, 0.1706, 0.9429], ["O", "8f", 0.1275, 0.4519, 0.8883], ["O", "8f", 0.1555, 0.2396, 0.1225], ["O", "8f", 0.1578, 0.0129, 0.9004]], "relaxed_in": "r²SCAN", "starting_structure": "a calculated one from the Materials Project"}, "values": {"refractive_index_at_long_wavelengths": 1.6, "electronic_permittivity": 2.57, "refractive_index_at_589_nm": 1.62, "refractive_index_at_589_nm_by_polarisation": {"nearly perpendicular to the bc plane": 1.59, "at 3° from c": 1.63, "along b": 1.64}, "birefringence_at_long_wavelengths": 0.047, "birefringence_at_589_nm": 0.049, "abbe_number": 60, "onset_of_direct_absorption_at_1_per_μm_eV": 6.71, "onset_above_band_gap_eV": 0.74, "onset_of_direct_absorption_at_10_per_μm_eV": 7.15, "direct_absorption_at_589_nm_per_μm": 0, "efficiency_of_an_ideal_solar_cell_0.5_μm_thick_by_direct_absorption_percent": 0.0}, "ground_state": {"method": "r²SCAN", "program": "dft", "energy_above_hull_meV_per_atom": 0, "magnetic_order": "none"}, "notes_on_the_results": {"notes": ["Every transition is moved up by 1.26 eV, which makes the least direct gap 5.96 eV, as in HSE06. That is also its band gap.", "The transition across r²SCAN's least direct gap, at Γ, is forbidden or nearly so: its Kane energy 2|p|²/m is under 0.01 eV. The first transition at that point whose mean Kane energy is 1 eV or more lies 0.79 eV higher.", "Direct absorption that is under 1 per μm, but can still matter in a thick piece, begins at the least direct gap of 5.96 eV.", "Some polarisation reaches 1 per μm at 6.55 eV, and at 6.73 eV all of them do, a spread of 0.18 eV. The first polarisation lies along c and the last along b, 90° apart.", "Up to 13 eV, the mean ε₂, smoothed, has peaks of 2.1 at 8.3 eV, 2.8 at 10.0 eV and 3.1 at 11.9 eV.", "The onsets share the error of HSE06's gap. In our tests on crystals other than halides to which it gave 4 to 6 eV, HSE06 missed 14 measured band gaps by 0.4 eV on average, nearly always too narrow, and 28 edges of absorption by as much, either way."]}, "run_times": {"this_property": ["HSE06 single point with band energies (28 atoms, 15 k-points, bands at 5 k-points): 38 s on 16 vCPUs (AMD EPYC).", "r²SCAN single point with independent-particle optics (28 atoms, 36 k-points, 97 empty bands): 12 min on 4 vCPUs (AMD EPYC).", "r²SCAN single point with independent-particle optics (28 atoms, 36 k-points, 1 k-point for the optics, 59 empty bands): 13 s on 16 vCPUs (AMD EPYC).", "Together these used 63 vCPU-minutes."]}}